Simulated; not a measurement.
{"property": "migration barrier, by several methods", "host": "Ga2O3", "host_structure": "β-phase", "defect": "interstitial P", "charge": 5, "unpaired_electrons": 0, "definition": "The highest point of the lowest path that was found on which the guest can travel without end in at least one direction, counted from the defect's lowest form (a form is a relaxed local minimum), at a fixed charge and spin. As for diffusion in equilibrium, the path needn't pass through that form, though a guest that starts there has to get out of it first. The guest may take a host atom's site while that atom stays beside it (within 3.3 Å for the lowest form, unless the path has a lower one, and about 4.5 Å on the way, or 0.3 Å more in the larger cell). It leaves out the energy to form the defect, and any trapping at others. That path is r²SCAN's, for travel along [0 1 0]. A rough first look in r²SCAN tried the charges +5, +3, +1 and −1. This one was taken as the lowest of those over part of the gap. It needn't be the stable one at a given Fermi level.", "in_every_method": "The structures are r²SCAN's, in fixed supercells on the host's r²SCAN lattice, and the other methods' values are at those. A method shares the doubts of those that it builds on. There is no zero-point, thermal or spin–orbit term, and the two functionals have no added dispersion term. The values are for supercells with no spin polarisation, and a state with opposite moments on two parts of the defect can be lower. A charged cell has a uniform background, and no correction, which would nearly cancel in a barrier.", "check_against_measurements": "The only measured barriers of interstitials in oxides were of H, Li and He in TiO₂, SnO₂ and In₂O₃. The methods agreed far better with each other than with those. The search can miss a lower form or path, which no later method would mend, and a measured barrier can include trapping or be along a harder direction.", "methods": [{"method": "r²SCAN", "program": "dft", "how": "Plane-wave PAW DFT, on the host's r²SCAN lattice, with the supercell fixed and all atoms free. Forms were relaxed from many starts and joined by climbing-image elastic bands, in r²SCAN at 420 eV, in 90 sites with one mean-value k-point. The search then went on from its low forms and hops in 240 sites with one mean-value k-point. In all it took 248 relaxations and 230 bands in r²SCAN. r²SCAN's barrier is from single points on the deciding structures, at 520 eV with 2×2×2 k-points. Those runs were made earlier, and aren't among the times below.", "known_error": "It missed 5 measured barriers in oxides by 0.42 eV on average (at worst 1.16 too low).", "doubts": ["Some of these results are doubtful; see the notes after them."], "barrier_eV": 2.39, "notes_on_the_results": {"doubts": ["In r²SCAN a form with the displaced host atom further from the guest, or the host further rearranged, lies up to 0.2 eV below the lowest compact form. It isn't the zero here, so the barrier may be too low by that much, or the defect may break up before it travels."]}}, {"method": "HSE06", "program": "dft", "how": "r²SCAN's value, plus the change from r²SCAN to HSE06 in self-consistent single points, in 90 sites at 520 eV with one mean-value k-point.", "known_error": "It missed 5 measured barriers in oxides by 0.44 eV on average (at worst 1.17 too low).", "barrier_eV": 2.34}, {"method": "RPA+ on r²SCAN's orbitals", "program": "dft", "how": "r²SCAN's value, plus the change from r²SCAN to exact exchange with random-phase correlation and a local short-range correction, evaluated once on r²SCAN's orbitals. That is for the whole cell of 90 sites at 500 eV, without the cores' correlation, at the one k-point (½, ½, 0).", "known_error": "It missed 5 measured barriers in oxides by 0.47 eV on average (at worst 1.16 too low). Another k-point moved its change by up to 0.24 eV in a test with a small gap, and by 0.03 or less in four others.", "barrier_eV": 2.38, "each_run_with_its_scf": ["24.3 minutes on 32 vCPUs, with 24 GiB", "24.7 minutes on 32 vCPUs, with 24 GiB"]}, {"method": "RPA+ on HSE06's orbitals", "program": "dft", "how": "HSE06's value, plus the change from HSE06 to exact exchange with random-phase correlation and a local short-range correction, evaluated once on HSE06's orbitals. That is for the whole cell of 90 sites at 500 eV, without the cores' correlation, at the one k-point (½, ½, 0).", "known_error": "It missed 5 measured barriers in oxides by 0.47 eV on average (at worst 1.16 too low). Other k-points moved its change by up to 0.05 eV in five hops in Si and Ge.", "barrier_eV": 2.39, "each_run_with_its_scf": ["30.3 minutes on 32 vCPUs, with 34 GiB", "30.4 minutes on 32 vCPUs, with 34 GiB"]}, {"method": "CCSD(T) embedded in RPA+", "program": "dft", "how": "The value in RPA+ on HSE06's orbitals, plus the change when coupled cluster with singles, doubles and perturbative triples replaces it for a region around the defect, in the same cell and at the same k-point. It keeps about 8 to 11 virtual natural orbitals for each occupied one, with an MP2 correction for more. The rest of the crystal stays in RPA+.", "known_error": "It missed 5 measured barriers in oxides by 0.46 eV on average (at worst 1.13 too low). A larger region or more virtual orbitals moved it by up to 0.03 eV in five simple closed-shell hops.", "why_null": "It wasn't run, since a region of whole shells, with all the nearest neighbours of the atoms that change, would have over about 48 occupied orbitals, the limit that was set for these machines' memory.", "barrier_eV": null}], "structures": {"about": "r²SCAN's places in the smaller cell, in Å, of the atoms near the change, at the minimum and then at the saddle, where like atoms are paired by nearness. The saddle needn't lie beside the minimum, so the arrows needn't show a single hop, and an atom's periodic image may be nearer to the guest than the place that is shown.", "unit_cell_ang": [[12.255, 0.0, 0.0], [0.0, 3.039, 0.0], [-1.386, 0.0, 5.64]], "supercell_ang": [[0.0, -9.117, 0.0], [7.513, -4.558, -5.64], [10.869, 0.0, 5.64]], "atoms": ["P 0.00 0.00 0.00 → 1.12 -0.97 0.19", "Ga 1.54 1.59 1.95 → -1.14 0.13 0.92", "Ga 4.41 1.54 1.77 → 3.32 1.53 2.37", "Ga -0.47 1.51 3.86 → 0.15 1.61 3.20", "O -0.83 -1.29 -0.16 → -0.43 -1.42 -0.05", "O 1.18 0.02 -1.00 → 1.47 -0.07 -1.02", "O -0.85 1.29 -0.20 → -1.08 1.47 -0.30", "O 0.53 0.02 1.47 → 0.68 -0.12 1.51", "O 2.96 -1.52 0.59 → 2.56 -1.45 0.75", "O 1.57 1.48 3.73 → 2.00 1.48 3.69", "O 4.36 3.06 2.77 → 4.29 3.05 2.67", "O 4.35 0.00 2.74 → 4.30 0.00 2.65", "O -1.80 1.50 2.60 → -1.75 1.33 2.50", "O 2.87 1.53 0.70 → 2.95 1.51 0.56", "O 0.47 3.06 1.68 → 0.42 2.94 1.86", "O -0.20 3.20 4.56 → -0.07 3.04 4.45", "O -0.23 -0.19 4.54 → -0.09 0.01 4.33", "O -3.23 -0.01 0.61 → -3.04 -0.11 0.65", "O 6.38 1.52 1.85 → 6.57 1.54 1.88", "O 1.34 -3.03 -1.28 → 1.35 -2.68 -0.92", "O -2.26 1.51 5.33 → -2.42 1.55 5.37", "O -1.78 -1.51 2.71 → -1.73 -1.44 2.54", "O 5.05 2.90 -0.05 → 5.10 3.07 -0.33", "O 5.07 0.12 -0.06 → 5.16 0.00 -0.17", "Ga -2.82 -0.03 2.37 → -3.04 -0.09 2.56", "Ga 6.32 1.51 -0.01 → 6.08 1.57 0.14", "Ga 0.06 -3.02 0.04 → -0.07 -3.30 0.19", "Ga 3.24 -0.06 -0.63 → 3.45 0.18 -0.78", "Ga 6.25 -0.07 3.14 → 6.20 0.01 2.97", "Ga 6.26 3.11 3.18 → 6.19 3.07 2.98", "Ga -1.52 3.12 5.93 → -1.38 3.04 5.77", "Ga -2.99 1.49 -0.55 → -2.97 1.59 -0.67", "Ga -1.53 -0.10 5.93 → -1.43 0.02 5.70", "O 0.46 -3.03 1.81 → 0.40 -3.09 1.94", "Ga 0.12 4.54 2.95 → 0.11 4.50 3.07", "Ga -0.09 3.07 -0.08 → 0.03 2.86 0.05", "Ga 1.77 3.06 5.16 → 1.87 3.05 5.17", "Ga 1.77 -0.05 5.14 → 1.83 0.00 5.14", "Ga 1.47 -1.62 -2.76 → 1.55 -1.56 -2.74", "Ga 3.33 -1.49 2.40 → 3.32 -1.50 2.56", "Ga 3.33 4.55 2.42 → 3.28 4.56 2.44", "O 1.40 1.51 6.25 → 1.46 1.52 6.26", "Ga 3.23 -3.05 -0.56 → 3.22 -3.06 -0.52", "Ga -2.98 -1.52 -0.52 → -3.10 -1.57 -0.69", "O 6.04 1.52 4.43 → 6.06 1.47 4.42", "Ga 3.19 3.09 -0.65 → 3.16 3.08 -0.45", "Ga 0.09 -1.60 3.03 → 0.09 -1.65 3.22", "Ga -2.81 3.05 2.38 → -2.76 2.98 2.33", "O 3.35 -1.50 -1.97 → 3.43 -1.52 -1.94", "O -2.75 0.01 -1.91 → -2.75 -0.05 -1.91"]}, "run_times": ["r²SCAN single point, in the DFT code, 2 runs (91 atoms): 10 to 12 s each on 16 vCPUs (AMD EPYC).", "HSE06 single point, in the DFT code, 2 runs (91 atoms): 60 to 61 s each on 16 vCPUs (AMD EPYC).", "RPA+ single point on r²SCAN's orbitals, in the DFT code, 2 runs (91 atoms): 1,458 to 1,482 s each on 32 vCPUs (AMD EPYC).", "RPA+ single point on HSE06's orbitals, in the DFT code, 2 runs (91 atoms): 1,822 to 1,829 s each on 32 vCPUs (AMD EPYC)."]}